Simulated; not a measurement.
{"formula": "Li4DyEr3S8", "space_group": "R-3m", "property": "band gap", "method": {"name": "HSE06, without phonons or spin–orbit coupling", "program": "our DFT code", "known_error": "In our tests on six semiconductors with 4f electrons in the core, HSE06's gap was narrower than the measured one, mostly an edge of absorption, by 0.35 eV on average and by up to 0.6."}, "notes": ["Whether the gap is direct is left open, since the calculated cell is nearly 4 copies of a smaller one, whose bands it folds together.", "Real 4f levels can lie within the gap, and absorb light below it.", "The remaining notes are on the crystal's structure and ground state.", "Dy and Er are calculated as trivalent, with their 4f electrons held in the core, so those moments and levels are left out. Their PAW files are pslibrary's, regenerated with an added f projector that was set by agreement with VASP."], "values": {"band_gap_eV": 2.89, "gap_type": null, "least_direct_gap_eV": null}, "structure": {"cell": {"a": 7.749, "c": 18.479}, "sites": [["Li", "3a", 0, 0, 0], ["Li", "9e", 0.5, 0, 0], ["Dy", "3b", 0, 0, 0.5], ["Er", "9d", 0.5, 0, 0.5], ["S", "6c", 0, 0, 0.2491], ["S", "18h", 0.1656, 0.8344, 0.0839]], "relaxed_in": "r²SCAN", "starting_structure": "a calculated one from the Alexandria database"}, "ground_state": {"method": "r²SCAN", "program": "our DFT code", "energy_above_hull_meV_per_atom": 0, "band_gap_eV": 2.38, "magnetic_order_without_4f_moments": "none"}, "run_times": {"this_property": ["Our DFT code, HSE06 single point with band energies (16 atoms, 3×3×3 k-mesh, bands at 3 k-points): 87 s on 16 vCPUs (Intel Xeon)."]}}